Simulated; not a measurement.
{"formula": "EuFeO3", "space_group": "Pnma", "property": "effective masses", "method": {"name": "r²SCAN+U without spin–orbit coupling or phonons, as the bare bands' conductivity masses, averaged over each edge's carriers at 300 K", "program": "The DFT code and BoltzTraP2 26.3.1"}, "notes": ["A carrier's mass is the harmonic mean over directions.", "The distance to the next band is the least at one k-point, among the states within 0.1 eV of the edge.", "The masses are averaged over magnetic domains.", "A density-of-states mass is that of one band with both spins which would hold as many carriers.", "Spin–orbit coupling on its heavy atoms can change the masses markedly.", "The moments are held in their order, which a real crystal may have lost at 300 K. Another order, even of nearly the same energy, can halve or double a heavy mass.", "These masses can depend strongly on the U, and with the same U two codes differed by a quarter in one of our tests. Real carriers in such a crystal may hop as small polarons, which are left out.", "Coordinates of k are in the reciprocal axes of the conventional cell.", "The remaining notes are on the crystal's structure and ground state.", "r²SCAN puts Eu's filled 4f levels too high, which narrows the gap of a compound of divalent Eu or closes it, and its volume can be 5% too small. It also binds trivalent Eu too weakly, by about 0.6 eV for each Eu atom beyond its usual error, in our test against measurement.", "Beside the open 4f shell of trivalent Ce, Eu or Yb, the gap in r²SCAN+U usually opens at the 4f levels, and was 4 to 8 times too narrow in our tests on five oxides.", "r²SCAN+U can choose the wrong magnetic order, or give one to a crystal that really has none."], "caution": "Some of these results are doubtful; see the notes after them.", "structure": {"cell": {"a": 5.565, "b": 7.716, "c": 5.412}, "sites": [["Eu", "4c", 0.0502, 0.25, 0.493], ["Fe", "4a", 0, 0, 0], ["O", "4c", 0.472, 0.25, 0.5895], ["O", "8d", 0.1944, 0.5448, 0.6938]], "relaxed_in": "r²SCAN+U (U = 2.5 eV on Fe)", "starting_structure": "a measured one from the Crystallography Open Database"}, "values": {"electron_mass_mₑ": 9.8, "electron_masses_by_direction_mₑ": {"along c": 8.2, "along b": 10, "along a": 12}, "electron_density_of_states_mass_mₑ": 8.6, "effective_density_of_conduction_states_at_300_K_per_cm3": 6.4e+20, "conduction_bottom_at": "zone-boundary point k = (0.5, 0, 0.5)", "distance_to_the_next_conduction_band_of_its_spin_eV": 0.0, "distance_to_the_conduction_bottom_of_the_other_spin_eV": 2.51, "hole_mass_mₑ": 2.0, "hole_masses_by_direction_mₑ": {"along a": 1.8, "along b": 1.9, "along c": 2.4}, "hole_density_of_states_mass_mₑ": 1.5, "effective_density_of_valence_states_at_300_K_per_cm3": 4.5e+19, "valence_top_at": "zone-boundary point k = (0, 0.5, 0.5)", "distance_to_the_next_valence_band_of_its_spin_eV": 0.0, "distance_to_the_valence_top_of_the_other_spin_eV": 0.09}, "ground_state": {"method": "r²SCAN+U", "program": "dft", "energy_above_hull_meV_per_atom": 0, "magnetic_order": "ferrimagnetic"}, "notes_on_the_results": {"notes": ["Two bands of one spin meet at the conduction bottom, to within 5 meV.", "The gap of these bands, 0.16 eV, is well under HSE06's, 2.35, but HSE06 can overstate the gaps of such compounds, so either may be the nearer.", "The real crystal may be a metal, without these band edges.", "The remaining notes are on the crystal's structure and ground state.", "Its Eu has a moment of about 6 μB, which marks it as trivalent, or nearly so. The real trivalent ion has no moment in its ground state, since its orbital moment, which is left out here, cancels its spin. r²SCAN+U also puts its one empty majority-spin 4f level at or just above the Fermi level, which closes any real gap or makes it far too narrow."], "on_the_method": {"known_error": "We have no test on magnets or on bands as narrow as its electrons', whose masses depend strongly on the functional and the U, and whose real carriers often hop as small polarons."}}, "run_times": {"this_property": ["r²SCAN+U single point with band energies, 7 runs (20 atoms, 180 k-points, spin-polarised): from 21 s (bands at 1 k-point) to 62 s (bands at 320 k-points) on 16 vCPUs (AMD EPYC), summing to 5.0 min.", "BoltzTraP2, band interpolation and Boltzmann transport (20 atoms, 14 bands, 601 irreducible k-points): 45 s on 4 vCPUs (AMD EPYC).", "Together these used 83 vCPU-minutes."]}}